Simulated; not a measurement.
{"step": "CH2OH* → HCHO* + H*", "face": "C54-TiSi₂(111)", "about": "Part of a network of reactions for the thermal atomic layer deposition of TiSi2 on itself. The slab was cut from the crystal at rev-vdW-DF2's lattice (a = 4.805, b = 8.267, c = 8.541 Å), and is 6.9 Å thick, with its lowest 42% of atoms held and Si outermost. In rev-vdW-DF2 it had the lowest surface energy of 26 endings of 9 low-index faces that aren't polar, each in its smallest cell, at chemical potentials midway between those of the film's equilibria with its two neighbouring solids. In rev-vdW-DF2's tests of this slab with Cl, CO and an adatom, a finer k-mesh than the energies' moved an energy of adsorption by up to 0.01 eV (1.1%), a wider cell (where the site was the same) by 0.006 eV (0.5%), and more held layers by 0.04 eV (3.5%), where the percentages are of those energies' mean size. The film is taken to be this form of the crystal, though it may grow in another, or be amorphous.", "method": "Plane-wave PAW DFT in our DFT code. rev-vdW-DF2 made the structures and vibrations, from starts that learned potentials proposed, and r²SCAN+rVV10, optB88-vdW and RPBE are single points on those structures. optB88-vdW is close kin to rev-vdW-DF2, so their agreement shows little, and RPBE has no dispersion, so it binds large fragments too weakly. A star marks what is adsorbed. Each fragment is alone in its cell on a clean face, where a film that grows is crowded and rough. Energies are electronic, with no zero-point energy unless they say so. The slab is Ti24Si48, with its lowest 30 atoms held, in a cell of 1.36 nm² by 22.5 Å, with a dipole correction. Its k-mesh is 2×2 shifted for structures and 3×3 for energies, which are extrapolated from a Gaussian smearing of 0.2 eV. Each energy had a search for lower electronic states. rev-vdW-DF2's also tested for a magnet, and the other methods have spin only where it found one. Wavenumbers are with the slab held still, so by the reduced mass the stretch of a bond to one of its atoms is too low, by up to about half where that atom is much the lighter. Reactants and products are each at their lowest found, and apart, from runs that aren't among those timed here. Atoms count as bonded within 1.22 times the sum of their covalent radii plus 0.1 Å, and hollows of different stacking aren't told apart.", "search": "The learned potential PET-MAD began 18 scans and 40 guesses with the bonds half made, and refined the lowest, which it also tried at 24 other places. Another learned potential climbed from 32 copies of the lowest tops. DFT tried 4 of the lowest paths, and a lower one may exist. Moves between sites and conformers are taken to be faster than the step. One calculator jumped between all these structures, which is the likely cause of any warning on its trajectory's energy.", "known_errors": ["Against 15 barriers of small molecules on Ru, Rh, Ir and NiAl, derived from measurements (three are those of functionals that match molecular beams, one of them RPBE), the mean absolute error was 0.41 eV (46% of the mean size) in rev-vdW-DF2, 0.50 (55%) in r²SCAN+rVV10, 0.35 (39%) in optB88-vdW and 0.16 (18%) in RPBE. On average rev-vdW-DF2 put the 7 from the gas 0.56 eV (77%) too low, the 5 splittings on the surface 0.29 eV (31%) too low and the 3 recombinations 0.28 eV (22%) too high. In rev-vdW-DF2, 29 differences between them of over 0.2 eV (0.87 on average) were 58% off, and 86% had the right sign. So rev-vdW-DF2 missed our pass mark (0.2 eV and 25%, with differences under 50% off and 85% right in sign). RPBE met it. Trends between faces are barely tested. No measured case had a halogen, a precursor or a large ligand, or was on Mo or a silicide.", "A random 162 steps were searched again on PET-MAD alone, about three times as hard and from another seed. In rev-vdW-DF2 its top was over 0.1 eV lower (about 14% of a typical barrier) in 24, and that much higher in 11. Only 10 of the lower ones were converged saddles that lead to the products, and those were at most 0.5 eV lower.", "As a test of the program alone, VASP made r²SCAN+rVV10 single points on the same structures for 1099 steps of smaller fragments without spin. Its barriers differed from our DFT code's by a mean 0.004 eV (0.6% of their mean size), and by at most 0.03."], "outcome": "The top is a saddle that was converged on DFT's forces, with a negative curvature along its mode. DFT relaxations from its two sides gave the structures before and after it. Those could stop at 0.05 eV/Å, so either may be a shelf and no true minimum.", "top_above_the_reactants_eV": {"rev-vdW-DF2": 0.69, "r²SCAN+rVV10": 0.8, "optB88-vdW": 0.7, "RPBE": 0.8, "range": "0.11 eV, 15% of their mean size (0.11 eV without RPBE)"}, "reaction_energy_eV": {"rev-vdW-DF2": -0.62, "r²SCAN+rVV10": -0.64, "optB88-vdW": -0.62, "RPBE": -0.38, "range": "0.26 eV, 46% of their mean size (0.02 eV without RPBE)", "signs": "agree"}, "rates": {"about": "By transition-state theory, at kT/h over the highest in free energy of the top and the two sides, with no tunnelling, diffusion or count of equivalent paths. Where two fragments meet, a constant is per site, and is to be multiplied by both coverages. The adsorbate's atoms vibrate harmonically on a rigid slab, with imaginary modes and those under 50 cm⁻¹ raised to that, which understates the entropy of what is loosely bound.", "°C": [200, 300, 400], "forward": {"rev-vdW-DF2_zero_point_change_to_the_top_eV": -0.17, "rev-vdW-DF2_prefactor_over_the_top_at_300_°C_per_s": "1.4e+12", "log10_rate_constant_per_s": {"rev-vdW-DF2": [6.6, 7.6, 8.3], "r²SCAN+rVV10": [5.5, 6.7, 7.5], "optB88-vdW": [6.6, 7.5, 8.2], "RPBE": [5.4, 6.6, 7.4], "range": [1.2, 1.0, 0.9], "range_without_RPBE": [1.1, 0.9, 0.8]}}, "backward": {"rev-vdW-DF2_zero_point_change_to_the_top_eV": -0.06, "rev-vdW-DF2_prefactor_over_the_top_at_300_°C_per_s": "8.7e+12", "log10_rate_constant_per_s": {"rev-vdW-DF2": [-0.4, 2.0, 3.6], "r²SCAN+rVV10": [-1.8, 0.8, 2.6], "optB88-vdW": [-0.5, 1.9, 3.5], "RPBE": [0.9, 3.0, 4.5], "range": [2.7, 2.2, 1.9], "range_without_RPBE": [1.4, 1.2, 1.0]}}}, "in_rev-vdW-DF2": {"apart": {"CH2OH*": "C to 1 Si; O to 1 Ti", "HCHO*": "C to 1 Si and 1 Ti; O to 1 Si and 1 Ti", "H*": "H to 1 Si and 1 Ti"}, "along_the_path": {"before": {"eV_against_the_top_on_the_structures_mesh": -0.63, "parting_O4–H5_Å": 0.97, "bonded": "C to 1 Si; O to 1 Ti"}, "top": {"eV_against_the_top_on_the_structures_mesh": 0.0, "parting_O4–H5_Å": 1.26, "bonded": "C to 1 Si; O to 1 Si and 1 Ti; H to 1 Si"}, "after": {"eV_against_the_top_on_the_structures_mesh": -0.97, "parting_O4–H5_Å": 2.54, "bonded": "C to 1 Si; O to 1 Si and 1 Ti; H to 1 Si and 1 Ti"}}, "at_the_top": {"bonds_to_the_slab_Å": {"C1–Si(s)": [1.96], "O4–Si(s)": [1.9], "O4–Ti(s)": [2.48], "H5–Si(s)": [1.87]}, "own_bonds_Å": {"C1–H2": 1.1, "C1–H3": 1.1, "C1–O4": 1.49, "O4–H5": 1.26}, "bader_charge_e": -1.13, "bader_charges_e": {"C1": -0.23, "H2": 0.04, "H3": 0.04, "O4": -1.17, "H5": 0.19}, "work_function_eV": {"clean": 4.68, "with_it": 4.44}, "d_band_centre_of_the_bonded_atoms_when_clean_eV": 1.13, "largest_move_of_a_slab_atom_Å": 0.43, "wavenumbers_cm-1": "1183i 165 261 294 365 496 661 790 900 1067 1179 1194 1373 2937 3002", "structure_Å": "C1 0.00 0.00 1.61; H2 -0.72 0.19 2.43; H3 1.00 -0.15 2.04; O4 -0.40 -1.30 1.02; H5 -1.64 -1.49 0.88; Si(s) -0.06 1.39 0.23; Ti(s) -1.53 -0.50 -1.04; Si(s) 0.46 -1.98 -0.53; Si(s) -3.12 -2.26 0.04"}}, "run_times": ["a search for a fragment's poses with the learned potential PET-MAD (77 atoms): 128 s on 16 vCPUs (AMD EPYC).", "a search for a step's saddles with the learned potential PET-MAD (77 atoms): 832 s on 16 vCPUs (Intel Xeon).", "rev-vdW-DF2 search for a saddle and its ends in our DFT code, with the learned potential PET-MAD choosing the steps, 2 runs (77 atoms): 314 to 2,191 s each on 16 vCPUs (AMD EPYC, Intel Xeon).", "rev-vdW-DF2 relaxation of a slab in our DFT code (72 atoms): 25 s on 16 vCPUs (AMD EPYC).", "rev-vdW-DF2 single point on a slab in our DFT code, with a search for lower electronic states, 3 runs (72 to 77 atoms): 15 to 176 s each on 16 vCPUs (AMD EPYC).", "r²SCAN+rVV10 single point on a slab in our DFT code, with a search for lower electronic states, 2 runs (72 to 77 atoms): 68 to 121 s each on 16 vCPUs (AMD EPYC).", "optB88-vdW single point on a slab in our DFT code, with a search for lower electronic states, 2 runs (72 to 77 atoms): 23 to 91 s each on 16 vCPUs (AMD EPYC, Intel Xeon).", "RPBE single point on a slab in our DFT code, with a search for lower electronic states, 2 runs (72 to 77 atoms): 28 to 31 s each on 16 vCPUs (AMD EPYC).", "searches for saddles and their ends with a learned potential, and not DFT (77 atoms): 25 s on one shared H100.", "rev-vdW-DF2 force constants of an adsorbate by finite differences in our DFT code (77 atoms): 332 s on 16 vCPUs (AMD EPYC)."]}